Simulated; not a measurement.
{"material": "amorphous SiO₂/largely crystalline HfO₂ with an oxide layer of 75% Eu and 25% Rb", "family": "dipole layers between amorphous silica and largely crystalline hafnia", "design": {"dopant": "Rb", "codopant": "Eu", "share": 75}, "added_cations_1e14_per_cm2": {"Eu": 5.44, "Rb": 1.81}, "method": "Learned potentials made this structure. NEP89 quenched the two films, and PET-MAD relaxed them, and then, with every mass set to 25 u, melted the middle of the stack at 5000 K, held it at 3200 K for 4.5 ps, cooled it to 1400 K in 9 ps and then to 100 K, and relaxed it. r²SCAN in VASP at 420 eV (PAW, Γ point, dipole correction) then relaxed it for up to 12 steps, towards 0.12 eV/Å. Atoms tagged 0 stayed where the potentials put them, and those tagged 2 moved as one body. A threshold shift is the vacuum step of a blank, which is the same stack with a layer of HfO₂, less this stack's. The learned potential is poor for open 4f shells, so it melted Y in place of Eu, and only the DFT relaxation tells the two apart. There Eu is trivalent, with its 4f electrons held in the core, so their levels are left out of the gap. Our DFT code has no PAW file of Eu, Gd or Yb with 4f in the core, so VASP calculated these cells. The undoped ones are our DFT code's.", "check_against_measurements": "This method missed its check: for six elements, differences between mean shifts were 0.32 V off, where 0.25 was allowed and predicting no change gives 0.44. That supports a large change's direction, and not its size. The other quantities are unchecked. No measured shift was compared for Eu. No measured shift was compared for Rb.", "limits": "There is no silicon channel, gate metal or fixed charge, and the layer was put at the interface by hand. The potentials have no explicit long-range electrostatics. PET-MAD's energies favour large dipoles more than r²SCAN's do, so it probably exaggerates differences between layers. The slab's free faces can set its gap. The melt's height is fixed by an assumed volume for each oxide, which the added thickness mostly repeats.", "note": "This is one small glass. Its step scatters from glass to glass by 0.6 to 1.2 V, depending on the layer, so only the mean of many is a prediction. A state's shares are of its weight inside VASP's PAW spheres, and another division would give other shares.", "zero_of_the_shifts": "The blank only adds HfO₂ to HfO₂, which should shift nothing, yet its vacuum step lies 0.26 ± 0.05 V from that of the stack with no layer, for an unknown cause. So the zero of these shifts is unsure by about that much, and those from the blank were mostly more negative than the measured ones.", "threshold_shift_of_all_cells_V": {"mean": -0.809, "standard_error": 0.083, "cells": 127, "mean_from_the_stack_with_no_layer": -0.547}, "r2SCAN": {"vacuum_step_hafnia_less_silica_eV": 1.12, "slab_gap_eV": 3.156, "highest_filled_state_shares": {"Si": 0.0, "O": 0.93, "Hf": 0.04, "Eu": 0.03, "Rb": 0.0}, "lowest_empty_state_shares": {"Si": 0.37, "O": 0.57, "Hf": 0.01, "Eu": 0.04, "Rb": 0.01}, "threshold_shift_V": -2.538, "largest_force_left_eV_per_angstrom": 0.662, "dopants": {"Eu": {"effective_coordination_number": 5.32, "oxygen_bond_angstrom": 2.299, "share_of_its_oxygens_on_Si": 0.39, "share_of_its_oxygens_on_Hf": 0.65}, "Rb": {"effective_coordination_number": 5.38, "oxygen_bond_angstrom": 2.963, "share_of_its_oxygens_on_Si": 0.83, "share_of_its_oxygens_on_Hf": 0.42}}, "Si_O_Si_bridges": 42, "oxygens_on_one_Si": 12, "O_O_bonds": 0}, "structure_from_the_learned_potentials": {"cell_angstrom": [10.5, 10.5, 29.0], "elements": "Si O O Si Si Si Si O O Si Si O Si O O O O O O Si O O Si O O O O Si O Si O Si O O O O O O Si O O O Si O Si O Si Si O Si O Si Si O O Si O O O O O O O Si O Si O O O O O O O O O Hf Hf Hf O O O Hf O Hf O Hf O Hf Hf Hf O O O Hf O O Hf Hf O O Hf Hf O O O Hf O O Hf O O Hf O O O O O Hf Hf O O Hf O O Hf O O Hf Hf O O O O O O O O O O O Hf O O O Eu Rb Eu O O O Eu Eu O Eu O O O Rb Eu O O O", "tags": "000110000011010101110110011001011111011101001111100011011110010010101010121212222212222122112112112121211122111211212122112212222111211211211122111111111111111111", "positions_angstrom": [[0.76, 0.581, 5.782], [4.452, 4.374, 7.948], [8.65, 3.185, 6.671], [4.675, 3.499, 11.842], [9.45, 5.425, 10.229], [4.683, 7.5, 6.481], [5.706, 1.906, 5.874], [0.191, 9.733, 6.488], [2.17, 0.05, 5.129], [8.631, 1.666, 6.082], [5.963, 8.473, 9.734], [4.55, 7.774, 10.24], [9.533, 9.768, 7.631], [9.527, 3.03, 15.939], [4.379, 6.017, 5.868], [10.297, 4.827, 11.525], [1.183, 1.844, 6.707], [0.684, 9.652, 13.871], [7.956, 5.577, 10.74], [7.447, 2.255, 12.536], [5.341, 3.475, 5.61], [5.708, 9.89, 8.943], [9.664, 4.198, 12.947], [3.704, 10.429, 7.384], [3.813, 7.754, 7.837], [4.839, 10.18, 11.91], [2.243, 0.141, 11.786], [9.352, 4.511, 7.275], [2.787, 3.875, 5.971], [10.234, 9.351, 15.233], [4.206, 8.718, 5.491], [0.537, 3.452, 15.575], [10.239, 9.597, 9.12], [7.12, 1.981, 14.056], [0.417, 3.861, 13.93], [6.343, 3.266, 11.799], [7.197, 1.58, 5.331], [6.818, 8.81, 11.096], [3.301, 4.313, 9.084], [8.404, 4.994, 13.656], [8.646, 0.603, 7.324], [4.618, 4.814, 12.708], [1.56, 3.396, 6.918], [2.054, 3.38, 8.464], [3.269, 7.367, 9.291], [0.706, 8.642, 16.296], [0.391, 8.309, 9.968], [3.693, 0.753, 11.409], [2.811, 5.818, 9.415], [7.62, 7.162, 7.63], [9.89, 1.242, 5.088], [4.726, 0.668, 8.414], [6.52, 10.086, 12.051], [3.969, 2.091, 12.28], [8.622, 8.436, 7.627], [1.575, 9.29, 12.6], [6.866, 7.293, 9.073], [3.938, 1.066, 9.798], [8.883, 8.429, 14.979], [9.582, 4.357, 8.871], [0.354, 4.46, 6.639], [0.468, 8.724, 11.521], [4.675, 0.869, 5.154], [4.265, 4.461, 6.323], [7.345, 0.882, 11.618], [3.661, 10.243, 5.759], [4.009, 3.708, 10.372], [8.454, 5.859, 7.046], [10.125, 6.88, 9.756], [5.608, 1.663, 7.491], [8.952, 2.823, 12.318], [6.298, 7.531, 6.743], [1.02, 4.769, 16.419], [6.522, 1.614, 23.909], [9.966, 10.159, 18.301], [5.084, 1.613, 22.383], [6.129, 1.622, 18.581], [10.339, 5.108, 22.379], [6.196, 10.362, 22.096], [8.966, 5.107, 23.847], [3.67, 6.868, 21.904], [10.334, 1.612, 22.38], [2.368, 1.808, 19.396], [5.081, 8.614, 22.389], [3.668, 10.366, 21.901], [7.669, 10.361, 23.481], [8.928, 3.353, 21.896], [3.426, 6.893, 19.707], [7.672, 6.861, 23.482], [7.672, 3.358, 23.479], [7.558, 1.623, 20.031], [1.946, 8.24, 9.506], [3.71, 8.618, 23.861], [0.72, 5.292, 18.382], [4.83, 5.15, 20.24], [8.922, 6.863, 21.897], [3.331, 10.412, 19.716], [8.696, 10.35, 19.806], [1.27, 8.613, 23.908], [7.396, 3.28, 18.143], [2.419, 6.863, 23.486], [6.126, 5.14, 18.46], [6.205, 3.361, 22.088], [4.816, 1.592, 20.265], [2.154, 10.309, 17.894], [3.55, 3.365, 19.836], [0.955, 3.36, 22.088], [6.527, 5.109, 23.909], [8.787, 3.344, 19.791], [5.964, 1.561, 16.464], [1.638, 2.263, 16.013], [2.421, 3.36, 23.482], [2.315, 4.935, 19.628], [7.508, 8.618, 19.975], [0.948, 6.862, 22.095], [4.784, 8.642, 20.166], [0.946, 10.364, 22.095], [8.699, 6.902, 19.78], [2.417, 10.364, 23.485], [8.962, 8.613, 23.852], [9.987, 6.895, 18.201], [6.096, 8.626, 18.477], [3.712, 1.613, 23.858], [3.677, 3.359, 21.9], [4.667, 8.727, 13.76], [6.197, 6.864, 22.098], [1.275, 5.11, 23.908], [10.333, 8.613, 22.381], [5.088, 5.11, 22.385], [7.341, 6.924, 18.1], [5.813, 7.095, 13.975], [3.94, 9.801, 15.12], [8.918, 10.363, 21.894], [4.823, 6.842, 18.258], [10.048, 1.56, 20.224], [6.522, 8.612, 23.912], [10.082, 5.221, 20.257], [9.57, 0.263, 15.672], [1.269, 1.616, 23.91], [10.255, 3.479, 18.436], [0.838, 8.604, 18.328], [4.79, 3.383, 18.265], [3.716, 5.112, 23.854], [8.962, 1.608, 23.854], [7.421, 7.013, 15.781], [3.357, 6.003, 15.702], [7.421, 10.425, 15.677], [2.862, 8.353, 12.903], [2.073, 6.902, 18.145], [2.276, 8.681, 19.9], [7.416, 3.268, 15.888], [6.654, 5.684, 12.462], [4.713, 10.462, 18.233], [3.574, 0.838, 16.462], [7.571, 5.109, 19.893], [6.425, 5.113, 16.363], [6.27, 8.68, 16.382], [0.15, 1.792, 10.343], [0.547, 1.475, 17.965], [6.545, 9.72, 13.598], [10.072, 8.547, 20.248], [7.299, 10.41, 18.155]]}, "structure_after_r2SCAN": {"cell_angstrom": [10.5, 10.5, 29.0], "elements": "Si O O Si Si Si Si O O Si Si O Si O O O O O O Si O O Si O O O O Si O Si O Si O O O O O O Si O O O Si O Si O Si Si O Si O Si Si O O Si O O O O O O O Si O Si O O O O O O O O O Hf Hf Hf O O O Hf O Hf O Hf O Hf Hf Hf O O O Hf O O Hf Hf O O Hf Hf O O O Hf O O Hf O O Hf O O O O O Hf Hf O O Hf O O Hf O O Hf Hf O O O O O O O O O O O Hf O O O Eu Rb Eu O O O Eu Eu O Eu O O O Rb Eu O O O", "tags": "000110000011010101110110011001011111011101001111100011011110010010101010121212222212222122112112112121211122111211212122112212222111211211211122111111111111111111", "positions_angstrom": [[0.76, 0.581, 5.782], [4.452, 4.374, 7.948], [8.65, 3.185, 6.671], [4.647, 3.493, 11.82], [9.412, 5.512, 10.121], [4.683, 7.5, 6.481], [5.706, 1.906, 5.874], [0.191, 9.733, 6.488], [2.17, 0.05, 5.129], [8.631, 1.666, 6.082], [5.934, 8.484, 9.741], [4.541, 7.719, 10.234], [9.533, 9.768, 7.631], [9.165, 3.335, 15.755], [4.379, 6.017, 5.868], [10.234, 5.01, 11.436], [1.183, 1.844, 6.707], [0.541, 9.916, 13.641], [7.899, 5.634, 10.538], [7.372, 2.326, 12.293], [5.341, 3.475, 5.61], [5.682, 9.893, 8.95], [9.44, 4.399, 12.758], [3.704, 10.429, 7.384], [3.813, 7.754, 7.837], [4.833, 10.232, 11.735], [2.22, 0.136, 11.62], [9.352, 4.511, 7.275], [2.787, 3.875, 5.971], [10.114, 9.736, 15.012], [4.206, 8.718, 5.491], [0.15, 3.891, 15.41], [10.235, 9.632, 9.12], [7.029, 2.15, 13.827], [0.163, 4.152, 13.776], [6.232, 3.189, 11.476], [7.197, 1.58, 5.331], [6.799, 8.791, 11.104], [3.272, 4.342, 9.071], [8.155, 5.178, 13.426], [8.646, 0.603, 7.324], [4.701, 4.733, 12.795], [1.56, 3.396, 6.918], [2.054, 3.38, 8.464], [3.243, 7.378, 9.276], [0.522, 8.943, 16.058], [0.409, 8.332, 9.944], [3.666, 0.79, 11.342], [2.736, 5.847, 9.322], [7.62, 7.162, 7.63], [9.89, 1.242, 5.088], [4.726, 0.668, 8.414], [6.475, 10.141, 11.968], [3.871, 2.121, 12.233], [8.622, 8.436, 7.627], [1.598, 9.375, 12.578], [6.829, 7.332, 9.047], [3.925, 1.164, 9.736], [8.673, 8.945, 14.842], [9.582, 4.357, 8.871], [0.354, 4.46, 6.639], [0.56, 8.622, 11.513], [4.675, 0.869, 5.154], [4.265, 4.461, 6.323], [7.377, 0.879, 11.474], [3.661, 10.243, 5.759], [3.892, 3.842, 10.424], [8.454, 5.859, 7.046], [10.116, 6.942, 9.623], [5.608, 1.663, 7.491], [8.837, 2.994, 12.094], [6.298, 7.531, 6.743], [0.473, 5.291, 16.172], [6.037, 2.084, 23.581], [9.434, 10.508, 17.943], [4.599, 2.083, 22.055], [5.696, 2.09, 18.282], [9.855, 5.579, 22.051], [5.711, 10.832, 21.768], [8.482, 5.578, 23.519], [3.186, 7.339, 21.576], [9.849, 2.083, 22.052], [1.946, 2.259, 19.076], [4.597, 9.085, 22.061], [3.184, 10.836, 21.572], [7.184, 10.832, 23.153], [8.444, 3.823, 21.568], [2.963, 7.33, 19.425], [7.187, 7.331, 23.153], [7.188, 3.828, 23.151], [7.104, 2.06, 19.698], [1.952, 8.298, 9.436], [3.226, 9.088, 23.533], [0.225, 5.758, 18.156], [4.366, 5.611, 19.908], [8.437, 7.333, 21.568], [2.872, 10.874, 19.413], [8.23, 10.786, 19.502], [0.785, 9.084, 23.58], [6.951, 3.743, 17.851], [1.934, 7.333, 23.157], [5.65, 5.606, 18.158], [5.72, 3.832, 21.76], [4.37, 2.068, 19.941], [1.688, 10.728, 17.654], [3.099, 3.812, 19.522], [0.471, 3.831, 21.76], [6.043, 5.579, 23.581], [8.312, 3.804, 19.482], [5.626, 2.047, 16.179], [1.325, 2.828, 15.857], [1.936, 3.831, 23.154], [1.861, 5.36, 19.324], [7.006, 9.097, 19.692], [0.464, 7.333, 21.767], [4.322, 9.097, 19.852], [0.462, 10.834, 21.766], [8.214, 7.386, 19.477], [1.932, 10.834, 23.157], [8.478, 9.083, 23.523], [9.477, 7.348, 17.877], [5.58, 9.098, 18.227], [3.227, 2.084, 23.529], [3.193, 3.83, 21.572], [4.668, 9.124, 14.081], [5.712, 7.334, 21.769], [0.791, 5.58, 23.58], [9.848, 9.084, 22.053], [4.604, 5.58, 22.056], [6.834, 7.46, 17.83], [5.79, 7.413, 13.736], [3.648, 10.688, 14.621], [8.434, 10.834, 21.566], [4.333, 7.318, 17.946], [9.568, 1.983, 19.882], [6.038, 9.082, 23.583], [9.599, 5.72, 19.95], [9.595, 0.716, 15.42], [0.785, 2.086, 23.582], [9.792, 3.954, 18.186], [0.414, 9.054, 18.097], [4.345, 3.822, 17.935], [3.231, 5.582, 23.525], [8.478, 2.078, 23.526], [7.204, 7.416, 15.582], [2.656, 6.655, 15.436], [7.356, 10.918, 15.515], [2.858, 8.52, 13.11], [1.575, 7.341, 17.941], [1.831, 9.135, 19.642], [6.998, 3.741, 15.539], [6.435, 6.016, 12.205], [4.284, 10.915, 17.946], [3.204, 1.489, 16.192], [7.11, 5.591, 19.545], [6.02, 5.594, 16.125], [5.672, 9.072, 15.916], [0.181, 1.842, 10.415], [0.053, 1.89, 17.634], [6.459, 10.003, 13.544], [9.596, 9.009, 19.937], [6.831, 10.817, 17.829]]}, "run_times": ["melt and quench of 2 cells with the learned potential PET-MAD, 64 runs (162 atoms): 2,958 to 5,435 s each on 4 vCPUs (AMD EPYC, Intel Xeon).", "r²SCAN relaxation in VASP, 127 runs (162 atoms): 1,085 to 6,194 s each on 16 vCPUs (AMD EPYC, Intel Xeon).", "HSE06 single point in VASP, 4 runs (162 atoms): 1,265 to 1,934 s each on 16 vCPUs (AMD EPYC, Intel Xeon)."]}